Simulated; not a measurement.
{"formula": "Ag2TeSe2S", "space_group": "Cc", "property": "orbital make-up of the electronic states", "method": {"name": "r²SCAN+rVV10, with Löwdin's projections of the states", "program": "our DFT code", "known_error": "In our tests on 61 crystals, our DFT code and VASP agreed within 0.05 eV on a centre and 1 point on a share nine times in ten, but another choice of orbitals often changes a share by 10 to 60% of itself, and typically moves a centre by 0.1 eV, or by 0.3 for an early metal's d and 0.7 for a metal's p."}, "notes": ["Our DFT code projects the states on free atoms' orbitals, made orthogonal by Löwdin's method, and our own script averages over energy, so counts and shares are approximate.", "A shell's centre is the mean energy of the middle 80% of its filled states, over all its element's atoms, and its marks are the means around their 10% and 90% points. Its count includes its share of the bonds, so a formally empty shell has one too.", "The shares of the highest filled and the lowest empty state are means over any states that are degenerate with them. Those within 0.3 eV can differ, since a flatter band nearby can outweigh that state.", "The rest of the states lies in shells that aren't named, such as most elements' outer s, or in no orbital, as between the atoms. Most metals' empty p shells aren't projected on, so their neighbours' counts and shares take in part of that weight.", "These states are calculated without spin–orbit coupling, which would split Se 4p and Te 5p.", "The remaining notes are on the crystal's structure and ground state.", "r²SCAN+rVV10 puts Cu's and Ag's filled d levels too high, so such a compound's gap is typically 0.6 to 1.1 eV too narrow, and can close."], "caution": "The crystal's structure or ground state is in some doubt; see the notes after the results.", "structure": {"cell": {"a": 6.983, "b": 11.809, "c": 7.485, "beta": 113.1}, "sites": [["Ag", "4a", 0, 0.0753, 0], ["Ag", "4a", 0.0238, 0.2635, 0.5099], ["Te", "4a", 0.4996, 0.0958, 0.4971], ["Se", "4a", 0.2488, 0.3889, 0.8168], ["Se", "4a", 0.2507, 0.0569, 0.7851], ["S", "4a", 0.2896, 0.2554, 0.3453]], "relaxed_in": "r²SCAN+rVV10", "starting_structure": "a calculated one from the Open Quantum Materials Database"}, "values": {"filled_shells": {"Ag 4d": {"electrons_per_atom": 9.8, "centre_eV": -3.57, "lower_mark_eV": -4.7, "upper_mark_eV": -2.0}, "Te 5s": {"electrons_per_atom": 1.9, "centre_eV": -12.28, "lower_mark_eV": -15.3, "upper_mark_eV": -5.7}, "Te 5p": {"electrons_per_atom": 3.3, "centre_eV": null, "lower_mark_eV": null, "upper_mark_eV": -2.0}, "Se 4p": {"electrons_per_atom": 4.6, "centre_eV": -3.08, "lower_mark_eV": -5.7, "upper_mark_eV": -0.7}, "S 3p": {"electrons_per_atom": 4.7, "centre_eV": -3.4, "lower_mark_eV": -6.2, "upper_mark_eV": -0.9}}, "shares_within_0.3_eV_of_the_valence_band_top_percent": {"Se 4p": 50, "Ag 4d": 23, "S 3p": 18, "Te 5p": 3, "Te 5s": 1, "the rest": 5}, "shares_within_0.3_eV_of_the_conduction_band_bottom_percent": {"Te 5p": 37, "Se 4p": 28, "S 3p": 8, "Ag 4d": 3, "Te 5s": 2, "the rest": 22}, "shares_of_the_highest_filled_state_percent": {"Se 4p": 50, "Ag 4d": 24, "S 3p": 19, "Te 5p": 2, "the rest": 5}, "shares_of_the_lowest_empty_state_percent": {"Te 5p": 37, "Se 4p": 24, "S 3p": 4, "Ag 4d": 1, "the rest": 34}}, "ground_state": {"method": "r²SCAN+rVV10", "program": "our DFT code", "energy_above_hull_meV_per_atom": 3, "magnetic_order": "none"}, "notes_on_the_results": {"notes": ["Part of Te 5p lies far down, among the s bands, which pull its lower mark down to −11.1 eV, and can pull its centre too, which comes out at −5.10 eV, so neither is given as a value.", "Energies are from the valence-band top, and states are counted down to −12 eV, or −17 for Te 5s, Te 5p, Se 4p and S 3p. A shell may have gaps between its marks, so its centre is a mean and needn't be a level. Weight in a distant band can pull a mark far out, and the centre too.", "The remaining notes are on the crystal's structure and ground state.", "The crystal's relaxation moved far from the starting structure."]}, "run_times": {"this_property": ["Our DFT code, r²SCAN+rVV10 single point with density of states (12 atoms, 5×5×5 k-mesh, 800-point k-mesh for the density of states): 70 s on 16 vCPUs (AMD EPYC)."]}}